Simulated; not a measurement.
{"formula": "ZrSiS", "space_group": "P4/nmm", "property": "the elastic constants, and the bulk, shear and Young's moduli, in a hybrid", "method": {"name": "small strains in a hybrid, starting from the crystal as relaxed in B3LYP", "program": "dft", "run_in": "B3LYP", "as_run": ["The DFT code strained the relaxed crystal in B3LYP. Its stresses aren't corrected for its coarse k-mesh, since r²SCAN may not hold this insulator's state."], "in_general": "The crystal is strained slightly along each independent direction, in the hybrid that relaxed it and its own magnetic order. Each cell's atoms are relaxed on a coarse k-mesh, and r²SCAN's change of stress on a fine one corrects for that, except in a magnetic or correlated insulator, or where a strain nearly closes r²SCAN's gap. The moduli are Hill's means at 0 K. The DFT code relaxes the crystal and each strained cell's atoms, and gives the stresses. Our own scripts combine them and fit the constants."}, "caution": "Some of these results are doubtful; see the notes after them.", "values": {"bulk_modulus_in_GPa": 123, "shear_modulus_in_GPa": 87, "Young's_modulus_in_GPa": 212}, "structure": {"origin_choice": 2, "cell": {"a": 3.593, "c": 8.169}, "sites": [["Zr", "2c", 0.25, 0.25, 0.2679], ["Si", "2a", 0.75, 0.25, 0], ["S", "2c", 0.25, 0.25, 0.6235]], "relaxed_in": "B3LYP", "starting_structure": "a measured one from the Crystallography Open Database"}, "notes_on_the_results": {"notes": ["The DFT code strained the relaxed crystal in B3LYP. Its stresses aren't corrected for its coarse k-mesh, since r²SCAN may not hold this insulator's state.", "Elastic constants in GPa (atoms relaxed under strains of about 1%, x along a and y in the plane of a and b): C₁₁ = 261, C₁₂ = 54.8, C₁₃ = 72.6, C₃₃ = 188, C₄₄ = 84.1, C₆₆ = 105.", "A polycrystal, by Hill's mean: bulk modulus 123 GPa, shear modulus 87.4 GPa, Young's modulus 212 GPa, Poisson's ratio 0.21."]}, "run_times": {"this_calculation": ["B3LYP relaxation in a fixed cell for the elastic constants, 5 runs (6 atoms, 147 k-points): from 39 s (3 steps) to 2.6 min (5 steps) on 16 vCPUs, summing to 8.0 min."]}}